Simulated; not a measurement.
{"formula": "RaZnP2O7", "space_group": "P-1", "property": "relaxed structure and formation energy", "method": {"name": "r²SCAN", "program": "dft", "known_error": "On oxides and halides in our tests, it missed measured formation enthalpies by 0.07 eV per atom and volumes by 1% on average."}, "notes": ["A learned potential took the relaxation's first steps, and DFT finished it. No distortion of lower symmetry was looked for, except any that an order of spins or orbitals brings, so the crystal may be unstable against one.", "The values with spin–orbit coupling rest on a further run, with no atom moved. All the others leave it out.", "The hull is built from a list of measured and predicted phases of these elements, in the same method. Most of those were relaxed by a learned potential and then loosely by DFT, which in a few left the potential's cell as it was.", "A label such as P1 counts that element's sites, in the structure's order.", "The formation energy is relative to bcc Ra, hcp Zn, black P (measured enthalpies usually start from red P or else from white P, which lies higher) and O₂ molecules.", "Our list of phases has no other structure of this formula, so none was compared.", "Nearly all the compounds of Ra from which the hull is built are copies of like elements' compounds, so a missing competing phase is likelier than usual.", "Radium has no stable isotope, so this crystal is radioactive.", "The gap in r²SCAN is typically 20 to 30% too narrow, by our tests."], "structure": {"cell": {"a": 5.337, "b": 7.495, "c": 7.746, "alpha": 102.51, "beta": 92.37, "gamma": 93.71}, "sites": [["Ra", "2i", 0.2066, 0.2751, 0.4302], ["Zn", "2i", 0.2076, 0.1081, 0.8937], ["P", "2i", 0.2881, 0.7681, 0.2781], ["P", "2i", 0.297, 0.6943, 0.9014], ["O", "2i", 0.0551, 0.8798, 0.2909], ["O", "2i", 0.1167, 0.8496, 0.9085], ["O", "2i", 0.2223, 0.5345, 0.7531], ["O", "2i", 0.2657, 0.6305, 0.0859], ["O", "2i", 0.2895, 0.6527, 0.4152], ["O", "2i", 0.4292, 0.2297, 0.097], ["O", "2i", 0.471, 0.1074, 0.7099]], "relaxed_in": "r²SCAN", "before_relaxation": {"source": "a guess, made by putting other elements into another crystal's structure, with its cell estimated from like compounds, by learned potentials and a fit to DFT's volumes", "space_group": "P-1", "cell": {"a": 5.359, "b": 7.54, "c": 7.741, "alpha": 102.29, "beta": 92.63, "gamma": 94.25}, "sites": [["Ra", "2i", 0.2083, 0.2805, 0.4268], ["Zn", "2i", 0.205, 0.1075, 0.892], ["P", "2i", 0.2912, 0.7717, 0.2817], ["P", "2i", 0.2968, 0.6946, 0.9044], ["O", "2i", 0.0611, 0.8835, 0.2928], ["O", "2i", 0.1174, 0.8482, 0.9102], ["O", "2i", 0.2224, 0.5336, 0.7572], ["O", "2i", 0.2668, 0.6323, 0.0902], ["O", "2i", 0.2894, 0.6569, 0.4198], ["O", "2i", 0.4296, 0.2292, 0.0947], ["O", "2i", 0.4649, 0.1068, 0.708]]}}, "values": {"formation_energy_eV_per_atom": -2.603, "energy_above_hull_meV_per_atom": 0, "cohesive_energy_eV_per_atom": 5.29, "band_gap_eV": 5.09, "gap_is_direct": true, "least_direct_gap_eV": 5.09, "density_g_per_cm3": 5.13, "volume_Å3_per_atom": 13.7, "magnetic_order": "none", "formation_energy_with_spin_orbit_eV_per_atom": -2.601, "band_gap_with_spin_orbit_eV": 5.1, "least_direct_gap_with_spin_orbit_eV": 5.1, "dimensions_of_bonding": 3, "is_polar": false, "nearest_neighbours_Å": {"P–O": 1.49, "Zn–O": 1.95, "Ra–O": 2.81}, "neighbours": {"Ra": "11 O at 2.81 to 3.44 Å [1 more O at 3.74 Å]", "Zn": "5 O (4 at 1.95 to 2.04 and 1 at 2.35 Å)", "P1 and P2": "4 O at 1.49 to 1.61 Å", "O1": "1 P at 1.54 Å, 1 Zn at 1.98 Å (P–O–Zn 130°) and 2 Ra at 2.97 and 3.02 Å", "O2": "1 P at 1.55 Å, 2 Zn at 2.00 and 2.35 Å and 1 Ra at 3.01 Å", "O3": "1 P at 1.49 Å and 2 Ra at 2.81 and 3.21 Å", "O4": "2 P at 1.61 Å (124° apart)", "O5": "1 P at 1.51 Å and 3 Ra (1 at 2.86, 1 at 2.87 and 1 at 2.98 Å)", "O6": "1 P at 1.53 Å, 1 Zn at 1.95 Å (P–O–Zn 128°) and 1 Ra at 2.85 Å", "O7": "1 P at 1.53 Å, 1 Zn at 2.04 Å (P–O–Zn 129°) and 2 Ra at 3.07 and 3.44 Å"}, "shortest_distances_of_other_pairs_Å": {"Zn–Zn": 3.35, "Ra–P": 3.52, "Ra–Zn": 3.88}, "lowest_mixture_of_other_formulas": [{"formula": "RaZn2(PO4)2", "space_group": "P2_1/c", "share_of_atoms": 0.591, "formation_energy_eV_per_atom": -2.488, "structure_is_by_analogy": true}, {"formula": "RaP2O6", "space_group": "P2_12_12_1", "share_of_atoms": 0.409, "formation_energy_eV_per_atom": -2.716, "structure_is_by_analogy": true}], "energy_above_that_mixture_meV_per_atom": -21}, "notes_on_the_results": {"notes": ["Through its 11 O, Ra shares a face with 1 Ra, edges with 3 Ra, 3 Zn and 4 P, and corners with 2 Ra, 1 Zn and 3 P. Through its 5 O, Zn shares edges with 3 Ra and 1 Zn, and corners with 1 Ra and 5 P. Through its 4 O, P1 shares edges with 3 Ra, and corners with 1 Ra, 2 Zn and 1 P (P–O–P 124°). Through its 4 O, P2 shares an edge with 1 Ra, and corners with 2 Ra, 3 Zn and 1 P (P–O–P 124°).", "The relaxed crystal is itself among the listed phases, one built by analogy with a form of BaZnP₂O₇.", "No moments survive from a start with parallel spins.", "The band gap is direct, at Γ."]}, "run_times": {"relaxation_and_ground_state": ["The learned potential PET-MAD, first guess at the structure, which DFT may not use (22 atoms): 13 s on 4 vCPUs (AMD EPYC).", "r²SCAN single point, 2 runs (22 atoms): 15 s (36 k-points, spin-polarised) and 24 s (140 k-points) on 16 vCPUs.", "r²SCAN single point (22 atoms, 24 k-points): 29 s on 4 vCPUs (Intel Xeon).", "r²SCAN relaxation (22 atoms, 36 k-points, 11 steps): 75 s on 16 vCPUs (Intel Xeon).", "r²SCAN single point with band energies (22 atoms, 36 k-points, bands at 100 k-points): 33 s on 16 vCPUs (Intel Xeon).", "r²SCAN single point with band energies (22 atoms, 36 k-points, bands at 7 k-points): 48 s on 4 vCPUs (Intel Xeon).", "r²SCAN+SOC single point with band energies (22 atoms, 24 k-points, bands at 11 k-points): 38 s on 16 vCPUs (AMD EPYC).", "Together these used 55 vCPU-minutes."]}}